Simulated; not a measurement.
{"formula": "Ca2Ga2SiO6(OH)2", "space_group": "I-42m", "property": "Raman spectrum", "method": {"name": "harmonic modes at Γ, from force constants, Born charges and Raman tensors by perturbation theory in r²SCAN, with Placzek's formula for a powder's areas at 532 nm and 300 K, off resonance", "program": "The DFT code, with our own scripts for the modes, their symmetries and their areas", "known_error": "In our tests on 40 insulators, half of 110 measured Raman lines were met within 1.4%, and nine in ten within 7%; the line of largest area was the one that is measured strongest in 8 of 10 crystals (whose spectra we took from memory), and no efficiency was set against a measured one."}, "notes": ["Strongest means of largest area. Widths aren't calculated, and a narrow line may stand taller.", "Only a few kinds of bond are examined in naming a mode's motion, so it may also stretch others.", "Polar modes are given at their transverse frequencies, with only the Raman area that is scattered within about 15 cm⁻¹ of those. Their longitudinal and oblique waves scatter at other frequencies, and are left out of the lines, the total and the shares.", "Stability away from Γ wasn't calculated.", "The remaining notes are on the crystal's structure and ground state.", "The gap in r²SCAN is typically 20 to 30% too narrow, by our tests."], "structure": {"cell": {"a": 8.935, "c": 8.91}, "sites": [["Ca", "8i", 0.1399, 0.1399, 0.3576], ["Ga", "8f", 0.2559, 0, 0], ["H", "8i", 0.1845, 0.1845, 0.6591], ["Si", "4d", 0, 0.5, 0.25], ["O", "8i", 0.1145, 0.1145, 0.6172], ["O", "8i", 0.1497, 0.1497, 0.0896], ["O", "16j", 0.0867, 0.3763, 0.8536]], "relaxed_in": "r²SCAN", "starting_structure": "a calculated one from the Materials Project"}, "values": {"lines_allowed_by_symmetry": 56, "strongest_line_cm-1": 504, "strongest_line_percent_of_area": 40, "strongest_line_efficiency_1e-9_per_cm_per_sr": 69, "total_efficiency_1e-9_per_cm_per_sr": 170, "lines": [{"frequency_cm-1": 69, "symmetry": "E", "area_percent_of_strongest": 2, "kinetic_energy_and_motion": "Ca 53%, O 28%"}, {"frequency_cm-1": 122, "symmetry": "B1", "area_percent_of_strongest": 1, "kinetic_energy_and_motion": "Ga 77%"}, {"frequency_cm-1": 142, "symmetry": "E", "area_percent_of_strongest": 1, "kinetic_energy_and_motion": "Ga 36%, O 34%, Ca 28%"}, {"frequency_cm-1": 143, "symmetry": "B2", "area_percent_of_strongest": 4, "kinetic_energy_and_motion": "O 60%, Ga 23%"}, {"frequency_cm-1": 153, "symmetry": "E", "area_percent_of_strongest": "<1", "kinetic_energy_and_motion": "O 36%, Ga 34%, Ca 23%"}, {"frequency_cm-1": 154, "symmetry": "B2", "area_percent_of_strongest": 4, "kinetic_energy_and_motion": "O 45%, Ca 34%, Ga 15%"}, {"frequency_cm-1": 170, "symmetry": "E", "area_percent_of_strongest": 1, "kinetic_energy_and_motion": "O 71%, Ca 16%"}, {"frequency_cm-1": 180, "symmetry": "A1", "area_percent_of_strongest": "<1", "kinetic_energy_and_motion": "Ca 75%"}, {"frequency_cm-1": 184, "symmetry": "E", "area_percent_of_strongest": "<1", "kinetic_energy_and_motion": "O 67%, Ga 24%"}, {"frequency_cm-1": 193, "symmetry": "B1", "area_percent_of_strongest": "<1", "kinetic_energy_and_motion": "Ca 86%"}, {"frequency_cm-1": 199, "symmetry": "E", "area_percent_of_strongest": "<1", "kinetic_energy_and_motion": "Ca 45%, O 32%, Ga 17%"}, {"frequency_cm-1": 204, "symmetry": "B2", "area_percent_of_strongest": 2, "kinetic_energy_and_motion": "Ca 65%, O 20%"}, {"frequency_cm-1": 205, "symmetry": "A1", "area_percent_of_strongest": 10, "kinetic_energy_and_motion": "O 62%, Ga 37%"}, {"frequency_cm-1": 234, "symmetry": "E", "area_percent_of_strongest": 9, "kinetic_energy_and_motion": "O 80%"}, {"frequency_cm-1": 255, "symmetry": "A1", "area_percent_of_strongest": 11, "kinetic_energy_and_motion": "O 64%, Ca 33%"}, {"frequency_cm-1": 262, "symmetry": "B2", "area_percent_of_strongest": 3, "kinetic_energy_and_motion": "O 75%, Ga 18%"}, {"frequency_cm-1": 265, "symmetry": "B1", "area_percent_of_strongest": 1, "kinetic_energy_and_motion": "O 78%"}, {"frequency_cm-1": 270, "symmetry": "E", "area_percent_of_strongest": 2, "kinetic_energy_and_motion": "Ga 47%, O 29%, Ca 21%"}, {"frequency_cm-1": 288, "symmetry": "B2", "area_percent_of_strongest": "<1", "kinetic_energy_and_motion": "O 49%, Ga 37%"}, {"frequency_cm-1": 301, "symmetry": "E", "area_percent_of_strongest": "<1", "kinetic_energy_and_motion": "O 66%, Ca 30%; shifts OH groups"}, {"frequency_cm-1": 302, "symmetry": "A1", "area_percent_of_strongest": 2, "kinetic_energy_and_motion": "O 46%, Ca 41%"}, {"frequency_cm-1": 312, "symmetry": "A1", "area_percent_of_strongest": "<1", "kinetic_energy_and_motion": "O 66%, Ca 32%"}, {"frequency_cm-1": 321, "symmetry": "E", "area_percent_of_strongest": "<1", "kinetic_energy_and_motion": "O 60%, Si 19%, Ga 16%"}, {"frequency_cm-1": 335, "symmetry": "B1", "area_percent_of_strongest": 2, "kinetic_energy_and_motion": "O 85%; shifts OH groups"}, {"frequency_cm-1": 336, "symmetry": "E", "area_percent_of_strongest": 1, "kinetic_energy_and_motion": "O 62%, Si 20%"}, {"frequency_cm-1": 352, "symmetry": "B2", "area_percent_of_strongest": "<1", "kinetic_energy_and_motion": "O 67%, Ca 24%; shifts OH groups"}, {"frequency_cm-1": 357, "symmetry": "A1", "area_percent_of_strongest": 3, "kinetic_energy_and_motion": "O 66%, Ga 25%"}, {"frequency_cm-1": 372, "symmetry": "E", "area_percent_of_strongest": 1, "kinetic_energy_and_motion": "O 76%, Ca 18%; shifts OH groups"}, {"frequency_cm-1": 385, "symmetry": "E", "area_percent_of_strongest": "<1", "kinetic_energy_and_motion": "O 62%, Ca 24%"}, {"frequency_cm-1": 393, "symmetry": "B2", "area_percent_of_strongest": "<1", "kinetic_energy_and_motion": "O 63%, Ca 26%; shifts OH groups"}, {"frequency_cm-1": 395, "symmetry": "A1", "area_percent_of_strongest": 2, "kinetic_energy_and_motion": "O 80%; shifts OH groups"}, {"frequency_cm-1": 460, "symmetry": "B2", "area_percent_of_strongest": "<1", "kinetic_energy_and_motion": "O 64%, Si 35%"}, {"frequency_cm-1": 483, "symmetry": "B2", "area_percent_of_strongest": "<1", "kinetic_energy_and_motion": "O 49%, H 28%, Ga 20%"}, {"frequency_cm-1": 488, "symmetry": "B1", "area_percent_of_strongest": "<1", "kinetic_energy_and_motion": "O 58%, Si 27%"}, {"frequency_cm-1": 493, "symmetry": "E", "area_percent_of_strongest": "<1", "kinetic_energy_and_motion": "O 79%"}, {"frequency_cm-1": 496, "symmetry": "A1", "area_percent_of_strongest": "<1", "kinetic_energy_and_motion": "O 86%"}, {"frequency_cm-1": 504, "symmetry": "A1", "area_percent_of_strongest": 100, "kinetic_energy_and_motion": "O 97%"}, {"frequency_cm-1": 535, "symmetry": "E", "area_percent_of_strongest": 2, "kinetic_energy_and_motion": "H 67%, O 23%; turns OH groups"}, {"frequency_cm-1": 541, "symmetry": "B1", "area_percent_of_strongest": "<1", "kinetic_energy_and_motion": "O 87%"}, {"frequency_cm-1": 555, "symmetry": "B2", "area_percent_of_strongest": 3, "kinetic_energy_and_motion": "O 66%, H 15%"}, {"frequency_cm-1": 569, "symmetry": "E", "area_percent_of_strongest": 1, "kinetic_energy_and_motion": "H 76%, O 18%; turns OH groups"}, {"frequency_cm-1": 577, "symmetry": "A1", "area_percent_of_strongest": "<1", "kinetic_energy_and_motion": "H 83%, O 16%; turns OH groups"}, {"frequency_cm-1": 577, "symmetry": "B1", "area_percent_of_strongest": "<1", "kinetic_energy_and_motion": "H 84%; turns OH groups"}, {"frequency_cm-1": 592, "symmetry": "B2", "area_percent_of_strongest": 4, "kinetic_energy_and_motion": "H 46%, O 40%"}, {"frequency_cm-1": 619, "symmetry": "E", "area_percent_of_strongest": "<1", "kinetic_energy_and_motion": "O 70%, Si 21%"}, {"frequency_cm-1": 642, "symmetry": "E", "area_percent_of_strongest": 7, "kinetic_energy_and_motion": "O 55%, H 25%"}, {"frequency_cm-1": 739, "symmetry": "B1", "area_percent_of_strongest": "<1", "kinetic_energy_and_motion": "O 91%"}, {"frequency_cm-1": 745, "symmetry": "E", "area_percent_of_strongest": "<1", "kinetic_energy_and_motion": "O 88%"}, {"frequency_cm-1": 893, "symmetry": "A1", "area_percent_of_strongest": 2, "kinetic_energy_and_motion": "O 98%; stretches Si–O"}, {"frequency_cm-1": 906, "symmetry": "B2", "area_percent_of_strongest": "<1", "kinetic_energy_and_motion": "O 62%, Si 37%; stretches Si–O"}, {"frequency_cm-1": 916, "symmetry": "E", "area_percent_of_strongest": 2, "kinetic_energy_and_motion": "O 60%, Si 39%; stretches Si–O"}, {"frequency_cm-1": 943, "symmetry": "B1", "area_percent_of_strongest": "<1", "kinetic_energy_and_motion": "O 64%, Si 36%; stretches Si–O"}, {"frequency_cm-1": 957, "symmetry": "E", "area_percent_of_strongest": "<1", "kinetic_energy_and_motion": "O 64%, Si 34%; stretches Si–O"}, {"frequency_cm-1": 3826, "symmetry": "A1", "area_percent_of_strongest": 45, "kinetic_energy_and_motion": "H 94%; stretches O–H"}, {"frequency_cm-1": 3826, "symmetry": "B2", "area_percent_of_strongest": 10, "kinetic_energy_and_motion": "H 94%; stretches O–H"}, {"frequency_cm-1": 3826, "symmetry": "E", "area_percent_of_strongest": 1, "kinetic_energy_and_motion": "H 94%; stretches O–H"}], "optical_modes_by_where_symmetry_allows_them": {"Raman": "12A1 + 9B1", "Raman and infrared": "13B2 + 22E", "neither Raman nor infrared": "9A2"}, "mean_electronic_permittivity": 2.88}, "ground_state": {"method": "r²SCAN", "program": "dft", "energy_above_hull_meV_per_atom": 0, "magnetic_order": "none"}, "notes_on_the_results": {"notes": ["In the vibration at 504 cm⁻¹, with the largest move of an atom taken as 0.1 Å, the first-order changes of length include +0.02 Å for Si–O (1.63 Å long), +0.05 Å for Ga–O (1.82 to 1.86 Å long) and −0.10 to +0.01 Å for Ca–O (2.30 to 2.45 Å long, and changing most at 2.39).", "For the three strongest lines, the sites with at least 15% of the kinetic energy are: O3 (55%) and O2 (41%) in the A1 line at 504 cm⁻¹; H (94%) in the A1 line at 3826 cm⁻¹; O3 (37%), Ca (33%) and O2 (21%) in the A1 line at 255 cm⁻¹. An element's sites are numbered in the structure's order.", "The remaining notes are on the crystal's structure and ground state.", "The crystal's relaxation began in space group I-4 with 30 atoms in the primitive cell, and ended within 0.03 Å of the higher symmetry of space group I-42m."]}, "run_times": {"this_property": ["r²SCAN DFPT Γ-point phonons, permittivity and Born charges with their ground state (30 atoms, 3×3×3 k-mesh, further k-points of its own for the field's response): 64 s on 16 vCPUs (AMD EPYC).", "r²SCAN DFPT Raman tensors and χ⁽²⁾ with their ground state (30 atoms, 2×2×2 k-mesh, 3×3×3 k-mesh for the density and further k-points of its own for the field's response): 95 s on 16 vCPUs (AMD EPYC).", "Together these used 42 vCPU-minutes."]}}